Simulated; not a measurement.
{"formula": "Zr6RuSb2", "space_group": "P-62m", "property": "plasma frequency and Fermi velocity", "method": {"name": "r²SCAN", "program": "The DFT code and BoltzTraP2 26.3.1", "known_error": "In our tests on 28 metals, its plasma frequencies missed the measured ones by 13% in the median and were mostly too high, most of all in the magnets Fe and FeSn, at 1.7 and 2.6 times the measured."}, "notes": ["BoltzTraP2 interpolated the bands from 247 irreducible k-points. The sums over the Fermi surface are at 300 K, without spin–orbit coupling. The plasma frequency is Drude's, unscreened. All electrons are taken to have one mean free path λ, which isn't calculated. Correlations that make electrons heavier are left out."], "structure": {"cell": {"a": 7.874, "c": 3.649}, "sites": [["Zr", "3f", 0.4045, 0, 0], ["Zr", "3g", 0.7533, 0, 0.5], ["Ru", "1a", 0, 0, 0], ["Sb", "2d", "1/3", "2/3", 0.5]], "relaxed_in": "r²SCAN", "starting_structure": "a calculated one, made by putting other elements into a structure from the Materials Project or the Crystallography Open Database and relaxing it with the learned potential PET-OMat"}, "values": {"plasma_frequency_eV": 2.9, "rms_fermi_velocity_1e5_m_per_s": 2.68, "resistivity_times_mean_free_path_1e-16_ohm_m2": 17.6, "lowest_plasma_frequency_eV": 1.93, "highest_plasma_frequency_eV": 4.21, "resistivity_times_mean_free_path_along_best_axis_1e-16_ohm_m2": 9.2, "resistivity_times_mean_free_path_along_worst_axis_1e-16_ohm_m2": 32.2}, "ground_state": {"method": "r²SCAN", "program": "dft", "energy_above_hull_meV_per_atom": 7, "magnetic_order": "none"}, "notes_on_the_results": {"notes": ["The plasma frequency is 1.93 eV in the ab plane and 4.21 along c, with a root mean square of 2.90. On their own k-mesh, these sums have 0.98 states per eV and atom at the Fermi level.", "The resistivity times λ is 32.2 × 10⁻¹⁶ Ω m² in the ab plane and 9.20 along c, with a harmonic mean of 17.6."]}, "run_times": {"this_property": ["r²SCAN single point with band energies (9 atoms, 275 k-points, bands at 49 k-points): 23 s on 4 vCPUs (AMD EPYC).", "r²SCAN single point with band energies, 4 runs (9 atoms, 275 k-points): from 8 s (bands at 120 k-points) to 23 s (bands at 320 k-points) on 16 vCPUs (AMD EPYC), summing to 65 s.", "BoltzTraP2, band interpolation and Boltzmann transport, 3 runs (9 atoms, 8 bands): from 3 s (49 irreducible k-points) to 4 s (247 irreducible k-points) on 4 vCPUs, summing to 10 s.", "Together these used 20 vCPU-minutes."]}}